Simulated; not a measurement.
{"material": "amorphous SiO₂/largely crystalline HfO₂ with an oxide layer of 50% Pa and 50% Ta, at 3.6×10¹⁴ cations/cm²", "family": "thinner and thicker dipole layers between amorphous silica and largely crystalline hafnia", "design": {"dopant": "Ta", "codopant": "Pa", "share": 50, "cations": 4}, "added_cations_1e14_per_cm2": {"Pa": 1.81, "Ta": 1.81}, "method": "Learned potentials made this structure. NEP89 quenched the two films, and PET-MAD relaxed them, and then, with every mass set to 25 u, melted the middle of the stack at 5000 K, held it at 3200 K for 4.5 ps, cooled it to 1400 K in 9 ps and then to 100 K, and relaxed it. r²SCAN at 500 eV (PAW, Γ point, dipole correction) then relaxed it for up to 12 steps, towards 0.12 eV/Å. Atoms tagged 0 stayed where the potentials put them, and those tagged 2 moved as one body. The undoped stacks' and crystalline oxides' values were calculated beforehand in the DFT code, with the same PAW files. A threshold shift is the vacuum step of a blank, which is the same stack with a layer of HfO₂, less this stack's. The blank's layer has as many cations as this one. What HSE06 adds to the blank is taken from a blank with eight. No cell was tested for whether bonds still join the silica to the hafnia.", "check_against_measurements": "At this dose the method failed its check. With La, Al and Y, mean shifts from the blank were 0.165 V off, where predicting no shift gives 0.166, though the three came out in the measured order. From the stack with no layer, which wasn't the check's zero, they were 0.05 V off. The measured values were interpolated or scaled from other doses, and the other elements and quantities are unchecked at this one. No measured shift was compared for Pa. Measured with Ta alone, in other stacks: about +0.1 V from a cap of unknown dose (Sato et al., VLSI Symposium 2008).", "limits": "There is no silicon channel, gate metal or fixed charge, and the layer was put at the interface by hand. The potentials have no explicit long-range electrostatics. PET-MAD's energies favour large dipoles more than r²SCAN's do, so it probably exaggerates differences between layers. The slab's free faces can set its gap. The melt's height is fixed by an assumed volume for each oxide, which the added thickness mostly repeats.", "note": "This is one small glass. Its step scatters from glass to glass by 0.6 to 1.2 V, depending on the layer, so only the mean of many is a prediction. A state's shares are as the DFT code divides it among the atoms, and another division would give other shares.", "zero_of_the_shifts": "The blank only adds HfO₂ to HfO₂, which should shift nothing, yet its vacuum step lies 0.21 ± 0.05 V from that of the stack with no layer, for an unknown cause. So the zero of these shifts is unsure by about that much, and those from the blank were mostly more negative than the measured ones.", "threshold_shift_of_all_cells_V": {"mean": -0.216, "standard_error": 0.064, "cells": 125, "mean_from_the_stack_with_no_layer": -0.003}, "r2SCAN": {"vacuum_step_hafnia_less_silica_eV": -1.609, "slab_gap_eV": 2.837, "highest_filled_state_shares": {"Si": 0.0, "O": 0.94, "Hf": 0.06, "Ta": 0.0, "Pa": 0.0}, "lowest_empty_state_shares": {"Si": 0.0, "O": 0.12, "Hf": 0.02, "Ta": 0.0, "Pa": 0.85}, "threshold_shift_V": -0.56, "largest_force_left_eV_per_angstrom": 0.11, "dopants": {"Pa": {"effective_coordination_number": 5.0, "oxygen_bond_angstrom": 2.172, "share_of_its_oxygens_on_Si": 0.27, "share_of_its_oxygens_on_Hf": 0.73}, "Ta": {"effective_coordination_number": 5.63, "oxygen_bond_angstrom": 1.965, "share_of_its_oxygens_on_Si": 0.17, "share_of_its_oxygens_on_Hf": 0.75}}, "Si_O_Si_bridges": 41, "oxygens_on_one_Si": 14, "O_O_bonds": 0}, "structure_from_the_learned_potentials": {"cell_angstrom": [10.5, 10.5, 28.0], "elements": "Si Si O O Si O Si O Si Si O O O O O O Si O O Si O O Si O O O O O Si O O O O Si O O Si Si O O Si O Si Si O O Si Si O O O O O O Si O O O O O O O Si O O Si O Si Si O O Si O O O O O O Hf O Hf O O O Hf O O O O O O O Hf O O Hf O O O Hf O Hf Hf Hf Hf O Hf O Hf Hf O Hf O O O O O Hf O O Hf Hf O O Hf Hf O O O O O O O O O Hf Hf O O O Hf O Hf Hf O O O Ta O Pa Pa O O O O Ta O O", "tags": "01010000111000011101111001001111111001100001110001010110001110011110111022211112211121111122122211112122122121122121211221212111121112221121111211111111111111", "positions_angstrom": [[4.026, 0.804, 6.022], [8.604, 4.577, 10.543], [7.85, 9.579, 5.176], [6.58, 7.414, 9.923], [6.425, 9.243, 5.934], [7.815, 1.216, 8.39], [9.622, 6.257, 5.852], [5.628, 2.714, 8.67], [3.51, 8.676, 9.578], [1.954, 3.075, 10.289], [1.292, 6.022, 11.831], [0.784, 2.546, 5.331], [5.471, 4.987, 5.383], [0.204, 5.222, 5.151], [9.85, 6.064, 7.47], [4.472, 7.755, 8.555], [7.115, 2.375, 9.303], [2.242, 9.522, 8.972], [6.724, 6.075, 7.444], [5.746, 6.678, 8.741], [0.808, 3.995, 9.654], [3.458, 3.639, 10.021], [8.036, 3.249, 17.342], [9.876, 7.841, 5.504], [8.093, 5.905, 5.342], [4.293, 9.831, 10.494], [2.8, 4.302, 5.271], [1.184, 4.244, 7.344], [6.855, 6.916, 11.455], [7.045, 1.969, 10.886], [1.349, 6.433, 9.089], [1.966, 1.629, 9.521], [6.744, 3.274, 13.234], [4.618, 3.973, 8.973], [5.3, 5.324, 9.526], [3.598, 0.368, 7.556], [8.024, 10.09, 8.3], [0.548, 6.54, 10.513], [5.634, 6.706, 12.532], [4.524, 2.376, 5.866], [1.084, 0.961, 5.635], [5.212, 10.276, 5.55], [9.383, 9.387, 5.746], [9.072, 8.854, 11.058], [9.704, 5.644, 9.988], [1.89, 2.809, 11.926], [1.238, 4.073, 5.732], [2.177, 0.593, 8.344], [4.113, 4.438, 7.523], [4.188, 1.106, 12.48], [6.049, 7.687, 5.535], [3.022, 7.706, 10.788], [2.629, 0.649, 5.154], [8.372, 9.595, 9.804], [7.79, 2.568, 12.233], [6.734, 9.429, 7.536], [9.28, 9.691, 7.351], [1.032, 0.646, 7.222], [8.013, 3.755, 9.261], [5.924, 9.962, 16.849], [10.347, 7.978, 10.604], [10.432, 10.447, 5.053], [4.257, 4.004, 5.966], [8.552, 1.452, 13.128], [7.525, 5.462, 11.334], [0.752, 9.762, 12.875], [9.816, 9.859, 12.102], [0.467, 5.274, 8.364], [3.699, 10.158, 11.974], [7.954, 8.041, 11.924], [2.021, 10.418, 12.059], [6.55, 6.152, 5.849], [5.457, 9.959, 22.135], [7.923, 8.54, 20.792], [2.908, 10.083, 22.248], [4.663, 1.801, 16.342], [10.31, 6.661, 16.484], [0.076, 1.301, 20.202], [4.801, 9.784, 15.061], [10.43, 10.11, 22.291], [9.759, 1.536, 21.938], [3.06, 0.311, 14.658], [0.185, 8.265, 20.255], [3.333, 6.501, 14.546], [9.526, 4.873, 21.805], [7.501, 6.047, 14.799], [6.268, 0.609, 14.463], [10.013, 0.685, 16.504], [8.423, 8.824, 15.049], [0.206, 4.963, 20.162], [3.019, 6.74, 22.176], [7.947, 4.688, 20.621], [5.489, 1.208, 18.112], [0.523, 3.199, 22.085], [8.392, 6.566, 22.266], [6.679, 10.144, 20.565], [6.631, 3.337, 18.165], [1.104, 8.603, 16.549], [5.371, 5.227, 20.092], [2.355, 6.867, 16.402], [5.487, 1.484, 20.329], [5.036, 8.43, 17.889], [4.162, 8.422, 21.686], [1.852, 3.195, 20.559], [9.434, 0.628, 18.406], [2.675, 8.449, 20.272], [1.564, 10.146, 20.642], [9.3, 6.66, 18.696], [4.214, 1.236, 21.939], [0.091, 5.016, 18.009], [2.268, 1.105, 17.458], [9.584, 8.215, 21.843], [0.332, 6.626, 22.147], [3.976, 6.534, 17.572], [2.752, 4.987, 20.332], [3.514, 8.899, 16.513], [5.74, 1.926, 22.947], [5.233, 4.917, 18.037], [1.295, 3.362, 18.533], [8.61, 3.146, 22.647], [6.888, 6.514, 20.749], [5.512, 6.18, 14.489], [7.998, 1.056, 21.217], [1.74, 4.916, 16.583], [4.282, 5.123, 21.84], [2.718, 7.192, 12.662], [1.426, 6.702, 18.462], [5.533, 8.16, 19.995], [0.389, 0.086, 14.221], [3.438, 3.2, 22.01], [8.735, 4.676, 17.015], [5.655, 7.87, 15.427], [7.634, 2.365, 16.014], [5.511, 6.952, 22.123], [2.692, 1.331, 20.418], [1.646, 6.65, 20.578], [5.814, 2.711, 14.914], [7.387, 0.493, 18.736], [5.97, 4.479, 22.627], [4.043, 3.373, 18.29], [1.562, 0.031, 16.031], [8.892, 9.021, 17.715], [2.563, 2.969, 16.971], [6.799, 2.993, 21.707], [4.033, 3.283, 13.972], [0.652, 9.952, 18.696], [1.253, 8.29, 13.318], [2.766, 2.071, 13.48], [4.655, 10.14, 18.987], [8.521, 0.278, 14.807], [8.165, 7.007, 16.449], [4.067, 8.977, 13.07], [5.482, 4.599, 15.893], [6.536, 6.753, 17.968], [9.018, 3.494, 11.668], [0.01, 8.15, 18.156], [9.176, 2.603, 18.278], [1.761, 2.37, 15.097]]}, "structure_after_r2SCAN": {"cell_angstrom": [10.5, 10.5, 28.0], "elements": "Si Si O O Si O Si O Si Si O O O O O O Si O O Si O O Si O O O O O Si O O O O Si O O Si Si O O Si O Si Si O O Si Si O O O O O O Si O O O O O O O Si O O Si O Si Si O O Si O O O O O O Hf O Hf O O O Hf O O O O O O O Hf O O Hf O O O Hf O Hf Hf Hf Hf O Hf O Hf Hf O Hf O O O O O Hf O O Hf Hf O O Hf Hf O O O O O O O O O Hf Hf O O O Hf O Hf Hf O O O Ta O Pa Pa O O O O Ta O O", "tags": "01010000111000011101111001001111111001100001110001010110001110011110111022211112211121111122122211112122122121122121211221212111121112221121111211111111111111", "positions_angstrom": [[4.026, 0.804, 6.022], [8.63, 4.643, 10.436], [7.85, 9.579, 5.176], [6.613, 7.482, 9.806], [6.425, 9.243, 5.934], [7.815, 1.216, 8.39], [9.622, 6.257, 5.852], [5.628, 2.714, 8.67], [3.53, 8.719, 9.483], [1.913, 3.132, 10.187], [1.272, 6.163, 11.804], [0.784, 2.546, 5.331], [5.471, 4.987, 5.383], [0.204, 5.222, 5.151], [9.85, 6.064, 7.47], [4.468, 7.769, 8.474], [7.144, 2.408, 9.265], [2.212, 9.524, 8.937], [6.724, 6.075, 7.444], [5.739, 6.697, 8.694], [0.719, 4.016, 9.599], [3.416, 3.699, 9.963], [8.024, 3.827, 17.125], [9.876, 7.841, 5.504], [8.093, 5.905, 5.342], [4.295, 9.927, 10.342], [2.8, 4.302, 5.271], [1.184, 4.244, 7.344], [6.909, 6.968, 11.318], [7.142, 2.029, 10.862], [1.389, 6.431, 9.057], [1.962, 1.662, 9.489], [6.924, 3.521, 13.084], [4.632, 3.992, 8.965], [5.306, 5.353, 9.51], [3.598, 0.368, 7.556], [8.024, 10.09, 8.3], [0.562, 6.644, 10.446], [5.631, 6.869, 12.328], [4.524, 2.376, 5.866], [1.084, 0.961, 5.635], [5.212, 10.276, 5.55], [9.383, 9.387, 5.746], [9.133, 8.916, 11.007], [9.71, 5.76, 9.958], [1.79, 2.953, 11.816], [1.238, 4.073, 5.732], [2.177, 0.593, 8.344], [4.113, 4.438, 7.523], [4.13, 1.358, 12.157], [6.049, 7.687, 5.535], [3.064, 7.772, 10.707], [2.629, 0.649, 5.154], [8.354, 9.631, 9.8], [7.927, 2.676, 12.154], [6.734, 9.429, 7.536], [9.28, 9.691, 7.351], [1.032, 0.646, 7.222], [8.047, 3.788, 9.168], [6.145, 10.376, 16.554], [10.437, 8.113, 10.505], [10.432, 10.447, 5.053], [4.257, 4.004, 5.966], [8.663, 1.613, 13.127], [7.497, 5.48, 11.202], [0.75, 9.923, 12.804], [9.839, 9.972, 12.009], [0.467, 5.274, 8.364], [3.682, 10.353, 11.788], [8.07, 7.998, 11.821], [2.011, 10.47, 11.909], [6.55, 6.152, 5.849], [5.523, 10.499, 21.839], [7.989, 9.08, 20.497], [2.974, 10.623, 21.953], [4.698, 2.278, 16.173], [10.311, 7.17, 16.219], [0.19, 1.937, 19.924], [4.921, 10.132, 14.755], [10.496, 10.65, 21.996], [9.825, 2.076, 21.643], [3.196, 0.722, 14.397], [0.216, 8.734, 19.948], [3.367, 6.796, 14.408], [9.592, 5.414, 21.51], [7.49, 6.416, 14.485], [6.291, 1.051, 14.267], [10.138, 1.323, 16.283], [8.301, 9.153, 14.519], [0.245, 5.515, 19.862], [3.085, 7.28, 21.88], [8.013, 5.228, 20.326], [5.727, 1.7, 17.789], [0.589, 3.739, 21.789], [8.458, 7.106, 21.97], [6.745, 10.684, 20.27], [6.658, 3.841, 18.001], [1.233, 9.082, 16.406], [5.443, 5.746, 19.81], [2.3, 7.274, 16.182], [5.553, 2.024, 20.034], [5.143, 8.896, 17.593], [4.228, 8.962, 21.391], [1.918, 3.735, 20.264], [9.614, 1.388, 18.179], [2.741, 8.989, 19.977], [1.63, 10.686, 20.346], [9.247, 7.213, 18.4], [4.28, 1.776, 21.644], [0.034, 5.478, 17.74], [2.291, 1.575, 17.297], [9.65, 8.755, 21.548], [0.398, 7.166, 21.852], [3.968, 7.04, 17.3], [2.818, 5.527, 20.036], [3.624, 9.506, 16.254], [5.806, 2.466, 22.651], [5.259, 5.457, 17.773], [1.313, 3.867, 18.27], [8.676, 3.686, 22.352], [6.954, 7.054, 20.453], [5.492, 6.523, 14.287], [8.064, 1.596, 20.922], [1.66, 5.358, 16.303], [4.348, 5.663, 21.545], [2.668, 7.373, 12.56], [1.402, 7.183, 18.178], [5.577, 8.636, 19.704], [0.413, 0.281, 14.142], [3.504, 3.74, 21.714], [8.637, 5.249, 16.676], [5.714, 8.218, 15.244], [7.629, 2.742, 15.949], [5.577, 7.492, 21.827], [2.758, 1.871, 20.122], [1.712, 7.19, 20.282], [5.881, 3.08, 14.685], [7.64, 1.036, 18.436], [6.036, 5.019, 22.331], [4.007, 3.998, 18.019], [1.751, 0.475, 15.814], [8.978, 9.505, 17.017], [2.587, 3.43, 16.751], [6.865, 3.533, 21.412], [4.171, 3.653, 13.657], [0.543, 10.468, 18.488], [1.257, 8.468, 13.325], [2.882, 2.413, 13.27], [4.939, 10.651, 18.72], [8.577, 0.57, 14.882], [8.17, 7.486, 16.028], [4.137, 9.247, 12.936], [5.535, 4.987, 15.674], [6.575, 7.257, 17.666], [9.132, 3.587, 11.547], [-0.044, 8.642, 17.868], [9.291, 3.38, 18.042], [1.87, 2.714, 14.89]]}, "run_times": ["melt and quench of 2 cells with the learned potential PET-MAD, 64 runs (158 atoms): 1,996 to 6,061 s each on 4 vCPUs (AMD EPYC, Intel Xeon).", "r²SCAN relaxation, 128 runs (158 atoms): 222 to 3,724 s each on 16 vCPUs (AMD EPYC, Intel Xeon).", "HSE06 single point, 4 runs (158 atoms): 370 to 707 s each on 16 vCPUs (AMD EPYC, Intel Xeon)."]}